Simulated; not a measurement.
{"formula": "V4CoIr3", "space_group": "I4/mmm", "property": "magnetic ground state among collinear orders", "method": {"name": "r²SCAN", "program": "dft", "known_error": "On metals of V to Ni other than oxides and halides in our tests, it told rightly whether a magnet has a net moment or is an antiferromagnet in 82 of 96, made strong magnets' net moments 14% too large on average, and gave moments to 13 of 22 that have no magnetic order. Its competing phases and elements may have used any of our builds. Put on one zero, their energies agreed within 0.13 meV per atom in nine of ten, but about one magnetic run in fifty ended in another state."}, "notes": ["The moments are spins alone, and a site's is that within a sphere whose radius is about 0.4 of its atom's shortest bond.", "A label such as Ir2 counts that element's sites, in the structure's order.", "The values with spin–orbit coupling rest on a further run, with no atom moved and the spins started along c. All the others leave it out.", "r²SCAN puts the magnetic metals Cr, Fe and Co too low in energy beside many of their compounds, so one that has been made can seem unstable, most of all where that element is among its competing phases.", "Plain r²SCAN's moments in the antiferromagnetic metals that we tested were about right where the measured ones are large, but 1 to 2 μB too high where those are about 2 μB or less. Plain r²SCAN also gives moments, small or large, to many metals that have no magnetic order."], "caution": "Some of these results are doubtful; see the notes after them.", "structure": {"cell": {"a": 3.861, "c": 14.275}, "sites": [["V", "8g", 0, 0.5, 0.1222], ["Co", "2a", 0, 0, 0], ["Ir", "2b", 0, 0, 0.5], ["Ir", "4e", 0, 0, 0.248]], "relaxed_in": "r²SCAN", "starting_structure": "a calculated one from the Alexandria database"}, "values": {"magnetic_order": "antiferromagnetic", "kind_of_order_is_decided_in_this_method": true, "net_moment_μB_per_formula_unit": 0.0, "site_moments_μB": {"V": [0.69, -0.69, 0.62, -0.62], "Co": [1.18, -1.18], "Ir2": [0.04, -0.04]}, "with_spin_orbit": {"sizes_of_spin_moments_μB": {"V": 0.64, "Co": 1.2}}, "without_it_on_the_same_k_points": {"sizes_of_spin_moments_μB": {"V": 0.65, "Co": 1.19}}, "list_of_orders": [{"order": "the ground state's order (spins opposed in 1/4 of the Co–V pairs at 2.60 Å, none of the V–V pairs at 3.64 Å and half of the Co–Co pairs at 3.87 Å)", "energy_meV_per_magnetic_atom": -10.1}, {"order": "parallel spins (0.5 μB on V)", "energy_meV_per_magnetic_atom": 0}, {"order": "spins opposed in none of the Co–V pairs at 2.60 Å, all of the V–V pairs at 3.64 Å and none of the Co–Co pairs at 3.87 Å (0.4 μB on V)", "energy_meV_per_magnetic_atom": 3.5}, {"order": "spins opposed in all of the Co–V pairs at 2.60 Å, all of the V–V pairs at 3.64 Å and none of the Co–Co pairs at 3.87 Å (0.4 μB on V)", "energy_meV_per_magnetic_atom": 13.1}]}, "ground_state": {"method": "r²SCAN", "program": "dft", "energy_above_hull_meV_per_atom": 84}, "notes_on_the_results": {"notes": ["By their coarse meshes of k-points, the list's energies can be several meV off.", "Spins are opposed in 1/4 of the Co–V pairs at 2.60 Å and in half of the V–V pairs at 2.73 Å. The spins form (101) layers 0.9 to 1.4 Å apart, three up and three down.", "This is the lowest state found from 15 collinear starts. The list's distances and energies, per V or Co atom, are from rougher runs with fewer k-points, on the structure relaxed from parallel spins. With the two compared states relaxed and with the full k-points, this state lies 12.9 meV per V or Co atom below parallel spins. The list leaves out further states, from +13.7 up.", "In its magnetic order, a distortion strains the crystal by up to 0.5% and shifts atoms by up to 0.03 Å, which is averaged out in the structure that is given."]}}